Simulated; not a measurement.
{"series": "Loss of L from SiF4L as a neutral molecule, in the gas", "what_changes": "the ligand L", "about": "These values are gathered from the members' own records, and the series may have further members that aren't given here. A pair of members is compared in the methods that have both. The methods disagree on it if two put it in opposite orders, each by more than any stated margin, and it's otherwise too close to tell if one is within that margin. Signs are counted likewise. A percentage is null where the mean size is within the margin. Agreement between methods doesn't show that they're right.", "quantities": [{"quantity": "the reaction's enthalpy at 298 K, in kJ/mol", "methods_and_checks": ["Single points, in Gaussian bases, on PBE0-D3(BJ) structures, with shared vibrational and spin–orbit terms. CCSD(T) is in a triple-zeta basis, with MP2's correction to quadruple zeta. A member may never have been made. The check that follows covers only the members that are marked as within it. On 25 measured binding enthalpies of neutral ligands (mostly CO on transition metals, and amines and ethers on group 13), ωB97M-V is off by a mean of 13 kJ/mol (12%), and misses the marks that were set beforehand."], "members": [{"member": "SiF4(C2H4) (L = C2H4, ethylene)", "note": "In the lowest form found, C2H4 is only loosely held, over 1.3 times the sum of the covalent radii from the centre.", "ωB97M-V": 5.4, "PBE0-D3(BJ)": 5.5, "r²SCAN-D4": 6.7, "ωB97M(2)": 4.1, "CCSD(T)": 3.9}, {"member": "SiF4(CO) (L = CO, carbonyl)", "note": "In the lowest form found, CO is only loosely held, over 1.3 times the sum of the covalent radii from the centre.", "ωB97M-V": 3.5, "PBE0-D3(BJ)": 3.7, "r²SCAN-D4": 3.2, "ωB97M(2)": 2.8, "CCSD(T)": 2.4}, {"member": "SiF4(PH3) (L = PH3, phosphine)", "note": "In the lowest form found, PH3 is only loosely held, over 1.3 times the sum of the covalent radii from the centre.", "ωB97M-V": 4.0, "PBE0-D3(BJ)": 4.4, "r²SCAN-D4": 3.8, "ωB97M(2)": 2.5, "CCSD(T)": 2.1}, {"member": "SiF4(PMe3) (L = PMe3, trimethylphosphine)", "ωB97M-V": 18.8, "PBE0-D3(BJ)": 29.4, "r²SCAN-D4": 27.2, "ωB97M(2)": 13.3, "CCSD(T)": 5.0}, {"member": "SiF4(AsH3) (L = AsH3, arsine)", "note": "In the lowest form found, AsH3 is only loosely held, over 1.3 times the sum of the covalent radii from the centre.", "ωB97M-V": 2.8, "PBE0-D3(BJ)": 3.3, "r²SCAN-D4": 2.5, "ωB97M(2)": 1.7, "CCSD(T)": 1.6}, {"member": "SiF4(NH3) (L = NH3, ammine)", "ωB97M-V": 35.0, "PBE0-D3(BJ)": 36.9, "r²SCAN-D4": 37.8, "ωB97M(2)": 31.4, "CCSD(T)": 27.1}, {"member": "SiF4(NH2Me) (L = NH2Me, methylamine)", "ωB97M-V": 50.7, "PBE0-D3(BJ)": 50.9, "r²SCAN-D4": 53.3, "ωB97M(2)": 47.6, "CCSD(T)": 43.7}, {"member": "SiF4(NHMe2) (L = NHMe2, dimethylamine)", "ωB97M-V": 56.0, "PBE0-D3(BJ)": 53.1, "r²SCAN-D4": 56.9, "ωB97M(2)": 53.3, "CCSD(T)": 50.2}, {"member": "SiF4(NMe3) (L = NMe3, trimethylamine)", "ωB97M-V": 53.7, "PBE0-D3(BJ)": 47.2, "r²SCAN-D4": 52.6, "ωB97M(2)": 51.2, "CCSD(T)": 48.8}, {"member": "SiF4(py) (L = py, pyridine)", "ωB97M-V": 40.7, "PBE0-D3(BJ)": 40.2, "r²SCAN-D4": 42.9, "ωB97M(2)": 37.0, "CCSD(T)": 32.9}, {"member": "SiF4(NCMe) (L = NCMe, acetonitrile)", "note": "In the lowest form found, NCMe is only loosely held, over 1.3 times the sum of the covalent radii from the centre.", "ωB97M-V": 12.6, "PBE0-D3(BJ)": 11.0, "r²SCAN-D4": 12.4, "ωB97M(2)": 11.1, "CCSD(T)": 10.5}, {"member": "SiF4(OH2) (L = OH2, aqua)", "note": "In the lowest form found, OH2 is only loosely held, over 1.3 times the sum of the covalent radii from the centre.", "ωB97M-V": 13.0, "PBE0-D3(BJ)": 10.8, "r²SCAN-D4": 14.3, "ωB97M(2)": 11.1, "CCSD(T)": 9.9}, {"member": "SiF4(OMe2) (L = OMe2, dimethyl ether)", "note": "In the lowest form found, OMe2 is only loosely held, over 1.3 times the sum of the covalent radii from the centre.", "ωB97M-V": 21.6, "PBE0-D3(BJ)": 16.7, "r²SCAN-D4": 21.6, "ωB97M(2)": 19.3, "CCSD(T)": 18.8}, {"member": "SiF4(thf) (L = thf, tetrahydrofuran)", "ωB97M-V": 28.6, "PBE0-D3(BJ)": 21.3, "r²SCAN-D4": 27.7, "ωB97M(2)": 24.2, "CCSD(T)": 22.0}, {"member": "SiF4(SMe2) (L = SMe2, dimethyl sulfide)", "note": "In the lowest form found, SMe2 is only loosely held, over 1.3 times the sum of the covalent radii from the centre.", "ωB97M-V": 14.9, "PBE0-D3(BJ)": 14.4, "r²SCAN-D4": 16.0, "ωB97M(2)": 12.1, "CCSD(T)": 10.7}], "agreement": {"margin": 4.0, "all methods": {"on_each_member's_sign": {"agree": 11, "disagree": 0, "too_close_to_tell": 4}, "on_each_pair's_order": {"agree": 81, "disagree": 5, "too_close_to_tell": 19}}, "PBE0-D3(BJ) against ωB97M-V": {"on_each_member's_sign": {"agree": 12, "disagree": 0, "too_close_to_tell": 3}, "on_each_pair's_order": {"agree": 88, "disagree": 1, "too_close_to_tell": 16}, "mean_difference": -0.833, "mean_absolute_difference_as_percent_of_the_mean_size": 11.2, "mean_absolute_difference_in_changes_between_members_as_percent_of_their_mean_size": 19.7}, "r²SCAN-D4 against ωB97M-V": {"on_each_member's_sign": {"agree": 12, "disagree": 0, "too_close_to_tell": 3}, "on_each_pair's_order": {"agree": 90, "disagree": 0, "too_close_to_tell": 15}, "mean_difference": 1.17, "mean_absolute_difference_as_percent_of_the_mean_size": 6.5, "mean_absolute_difference_in_changes_between_members_as_percent_of_their_mean_size": 10.6}, "ωB97M(2) against ωB97M-V": {"on_each_member's_sign": {"agree": 12, "disagree": 0, "too_close_to_tell": 3}, "on_each_pair's_order": {"agree": 90, "disagree": 0, "too_close_to_tell": 15}, "mean_difference": -2.57, "mean_absolute_difference_as_percent_of_the_mean_size": 10.7, "mean_absolute_difference_in_changes_between_members_as_percent_of_their_mean_size": 7.0}, "CCSD(T) against ωB97M-V": {"on_each_member's_sign": {"agree": 11, "disagree": 0, "too_close_to_tell": 4}, "on_each_pair's_order": {"agree": 85, "disagree": 2, "too_close_to_tell": 18}, "mean_difference": -4.78, "mean_absolute_difference_as_percent_of_the_mean_size": 19.8, "mean_absolute_difference_in_changes_between_members_as_percent_of_their_mean_size": 17.5}}}, {"quantity": "the length of the bond that breaks, in Å", "methods_and_checks": ["Relaxed in PBE0-D3(BJ), in the DFT code. On 33 measured gas-phase bond lengths, PBE0-D3(BJ) is off by a mean of 0.009 Å (0.5%), and passes the marks that were set beforehand."], "members": [{"member": "SiF4(PMe3) (L = PMe3, trimethylphosphine)", "PBE0-D3(BJ)": 2.457}, {"member": "SiF4(NH3) (L = NH3, ammine)", "PBE0-D3(BJ)": 2.069}, {"member": "SiF4(NH2Me) (L = NH2Me, methylamine)", "PBE0-D3(BJ)": 2.049}, {"member": "SiF4(NHMe2) (L = NHMe2, dimethylamine)", "PBE0-D3(BJ)": 2.066}, {"member": "SiF4(NMe3) (L = NMe3, trimethylamine)", "PBE0-D3(BJ)": 2.113}, {"member": "SiF4(py) (L = py, pyridine)", "PBE0-D3(BJ)": 2.096}, {"member": "SiF4(thf) (L = thf, tetrahydrofuran)", "PBE0-D3(BJ)": 2.151}]}]}